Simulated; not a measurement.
{"formula": "La6RuIr2Au", "space_group": "R3", "property": "Mössbauer parameters", "of": {"nucleus": "99Ru"}, "method": {"name": "r²SCAN", "program": "dft", "known_error": "In our tests its isomer shifts missed 11 measured ones by 0.06 mm/s on average, of a range of 1.9."}, "notes": ["The parameters are for atoms at rest. Velocities are for the γ ray of 89.4 keV. The coupling is eQVzz, for the excited level's tabulated quadrupole moment Q of +231 mb (Stone, IAEA, INDC(NDS)-0833, 2021).", "The isomer shift is against Ru metal, from the density at the nucleus by a straight line that is fitted to the measured shifts of 11 sites. Four of those are complex ions, which we calculated in salts of our own choice. We haven't compared this nucleus's calculated couplings with measured ones.", "Spin–orbit coupling is left out, which can move the gradients at and beside Ir and Au. In our tests it moved some heavy elements' by next to nothing, and Bi's in Bi₂Se₃ by over half."], "structure": {"cell": {"a": 7.287, "c": 20.135}, "sites": [["La", "9b", 0.0021, 0.3456, 0], ["La", "9b", 0.005, 0.6447, 0.1737], ["Ru", "3a", 0, 0, 0.5876], ["Ir", "3a", 0, 0, 0.418], ["Ir", "3a", 0, 0, 0.9239], ["Au", "3a", 0, 0, 0.0892]], "relaxed_in": "r²SCAN", "starting_structure": "a calculated one from the Alexandria database"}, "values": {"sites": {"Ru": {"isomer_shift_mm_per_s": 0.3, "quadrupole_coupling_mm_per_s": -0.25, "Vzz_1e21_V_per_m2": -3.24, "asymmetry": 0, "Vzz_axis": "along c"}}}, "ground_state": {"method": "r²SCAN", "program": "dft", "energy_above_hull_meV_per_atom": 67, "magnetic_order": "none"}, "notes_on_the_results": {"notes": ["By Löwdin's projections, Ru's d orbitals hold 7.59 electrons, and dxy + dx²−y² − (dxz + dyz)/2 − dz² is +0.02, with z along the axis of Vzz. These counts move charge from anions to cations, so they compare only between sites with like neighbours, and to about 0.03 electron. A positive imbalance makes Vzz more positive, but uneven p orbitals, which aren't counted, often outweigh it."]}, "run_times": {"this_property": ["r²SCAN single point with electric field gradients, 2 runs (10 atoms): 33 s (9×9×9 k-mesh) and 60 s (11×11×11 k-mesh) on 16 vCPUs (AMD EPYC).", "r²SCAN single point (10 atoms, 324 k-points): 26 s on 16 vCPUs (AMD EPYC).", "Together these used 32 vCPU-minutes."]}}